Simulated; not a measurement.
{"formula": "Sc2GaC", "space_group": "P6_3/mmc", "property": "optical response and colour of a metal", "method": {"name": "r²SCAN", "program": "dft", "known_error": "In our tests on 21 metals, its reflectance near 633 nm missed the measured one by 4 percentage points in the median, but by 19 to 28 in copper, TiN and AuAl₂, and in an earlier test by 38 in VN."}, "notes": ["The spectrum is that of independent particles, without local fields or spin–orbit coupling. The free electrons' damping isn't calculated, but taken as 0.1 eV. The transitions between bands are smeared by 0.1 eV, and their lifetimes, which would smooth peaks and dips, are left out.", "A reflectance is a flat surface's at normal incidence, and the colour is that of its mirror reflection in daylight. They and ε are means over polarisations. The film is free-standing and has that mean ε, and the sunlight is AM1.5G. The sphere is far smaller than the wavelength, and a value for a range is a mean over photon energy.", "The lowest plasmon is taken as the first energy at which ε₁ rises through zero with an ε₂ under 2, or under 5 if that zero is sharp. The strongest peak of energy loss can lie far higher. Over 8 eV ε₁ often grazes zero, so the plasmon can be many eV wide, and another zero could have counted. Its energy hasn't been tested against measurement."], "structure": {"cell": {"a": 3.298, "c": 14.641}, "sites": [["Sc", "4f", "1/3", "2/3", 0.5845], ["Ga", "2c", "1/3", "2/3", 0.25], ["C", "2a", 0, 0, 0]], "relaxed_in": "r²SCAN", "starting_structure": "a calculated one from the Materials Project"}, "values": {"unscreened_plasma_energy_of_free_electrons_eV": 3.84, "least_unscreened_plasma_energy_over_polarisations_eV": 0.76, "polarisation_of_plasmon_and_onset": "across c", "lowest_plasmon_eV": 13.06, "interband_onset_eV": null, "reflectance_percent": {"450 nm": 41, "550 nm": 50, "633 nm": 55, "650 nm": 56}, "permittivity_at_633_nm": {"ε1": -1.4, "ε2": 13}, "interband_ε2": {"0.5 eV": 15, "0.75 eV": 18, "1 eV": 26, "1.25 eV": 18, "1.5 eV": 19, "2 eV": 13, "3 eV": 7.0, "5 eV": 8.1}, "plasmonic_quality_−ε1/ε2_at_633_nm": 0.1, "colour_CIELAB": {"L*": 76, "a*": 0, "b*": 10, "C*": 10}, "sunlight_absorbed_by_an_opaque_piece_percent": 47, "daylight_through_a_10_nm_film_percent": 37, "width_of_hyperbolic_range_eV": 0.41, "absorption_of_a_small_sphere_in_water_um2_per_um3": {"400 to 700 nm": 23, "700 to 1350 nm": 5.6}, "mean_interband_ε2_from_800_to_2500_nm": 19}, "ground_state": {"method": "r²SCAN", "program": "dft", "energy_above_hull_meV_per_atom": 70, "magnetic_order": "none"}, "notes_on_the_results": {"notes": ["The free electrons' plasma energy is 3.84 eV (4.7 across c and 0.8 along c). The plasmon is given for light polarised across c, where the crystal conducts best. That polarisation's ε₁ first rises through zero at 3.07 eV, but with an ε₂ of 6.4 that is too damped to count as a plasmon. The lowest zero that is sharp, or has little loss, is the plasmon at 13.06 eV.", "Up to 8 eV, the mean ε₂ of the transitions between bands has local peaks of 26 at 1.0 eV, 11 at 4.0 eV and 7.2 at 6.5 eV. For light polarised across c, the ε₂ of the transitions between bands is already over 1 at 0.3 eV, the lowest energy that is looked at, so no onset is given. A clear window, in which it stays under 1 just above the plasmon, is looked for only where the plasmon lies under 5 eV.", "At 633 nm, by axis, ε is −7.9 + 13i across c and 12 + 14i along c. Depending on the polarisation, it reflects 62% across c and 42% along c, a contrast of 20 points.", "Between 0.5 and 5 eV, a small sphere of it in water absorbs with its most prominent peak at 2.99 eV, where its cross-section for each volume is 34 μm² per μm³ and ε is −0.48 + 6.6i for the polarisation that absorbs most. By 5 eV that cross-section has risen further, to 57. The sphere's plasmon needs ε₁ near −3.5 and a small ε₂.", "From 0.3 eV, the lowest energy that is looked at, to 0.71 eV the crystal is hyperbolic: ε₁ is negative for one polarisation and positive for another, and in both larger in size than ε₂. The loss matters least at 0.52 eV, where ε is −72 + 31i across c and 27 + 10i along c. Its upper end is set by the negative ε₁, and just beyond it ε is −22 + 22i across c."]}, "run_times": {"this_property": ["r²SCAN single point with independent-particle optics (8 atoms, 507 k-points, 103 bands, k·p interpolation between the k-points): 64 s on 4 vCPUs (Intel Xeon)."]}}